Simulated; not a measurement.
{"formula": "Ba3GeS5", "space_group": "Pnma", "property": "relaxed structure and ground state", "method": {"name": "PBE", "program": "VASP 6.6.1", "in_general": "The crystal is relaxed with density functional theory in VASP, a plane-wave PAW code, using PBE, a GGA functional, with spin. DFT starts from a learned potential's guess (PET-MAD or PET-OMat) where that lies near the starting structure, and from the starting structure too where the guess goes far. A few collinear magnetic orders are tried wherever a moment survives, and the relaxation keeps the starting symmetry unless such an order lowers it. All this is at 0 K, for perfectly ordered crystals, without zero-point energy, spin–orbit coupling, a Hubbard U or long-range dispersion forces. VASP gives the energies, forces and stresses, and our own optimiser moves the atoms and the cell, with the stress corrected for the finite cutoff."}, "structure": {"cell": {"a": 12.153, "b": 9.608, "c": 8.738}, "sites": [["Ba", "4c", 0.0175, 0.25, 0.1151], ["Ba", "8d", 0.1841, 0.0182, 0.578], ["Ge", "4c", 0.4019, 0.25, 0.8045], ["S", "4c", 0.2205, 0.25, 0.8496], ["S", "4c", 0.2657, 0.25, 0.3175], ["S", "4c", 0.5005, 0.25, 0.0174], ["S", "8d", 0.0552, 0.5603, 0.1757]], "relaxed_in": "PBE", "starting_structure": "a measured one from the Crystallography Open Database", "before_relaxation": {"space_group": "Pnma", "cell": {"a": 12.053, "b": 9.55, "c": 8.598}, "sites": [["Ba", "4c", 0.0215, 0.25, 0.1114], ["Ba", "8d", 0.1808, 0.0182, 0.5771], ["Ge", "4c", 0.4008, 0.25, 0.805], ["S", "4c", 0.2196, 0.25, 0.851], ["S", "4c", 0.2664, 0.25, 0.3186], ["S", "4c", 0.4972, 0.25, 0.0214], ["S", "8d", 0.0571, 0.5592, 0.1806]]}}, "values": {"volume_Å3_per_atom": 28.34, "density_g_per_cm3": 4.2, "formation_energy_eV_per_atom": -1.615, "band_gap_eV": 2.07, "least_direct_gap_eV": 2.16, "magnetic_order": "none"}, "measured": ["Measured at an unlisted temperature: a = 12.053 Å, b = 9.550 Å and c = 8.598 Å (Pan et al., Journal of Solid State Chemistry, 2014; COD 1562237). The relaxed volume is 3.1% larger. In the measured cell, the relaxed fractional coordinates put every atom within 0.06 Å of its measured place."], "notes_on_the_results": {"notes": ["Relaxed Ba₃GeS₅: space group Pnma, 36 atoms in the primitive cell, 28.34 Å³ per atom, 4.20 g/cm³", "Neighbours: Ba1 has 8 S at 3.06 to 3.50 Å [distorted BaS₈ triangular dodecahedron]. Ba2 has 9 S at 3.26 to 3.92 Å and 1 Ge at 3.67 Å. Ge has 4 S (3 at 2.21 and 1 at 2.24 Å) [GeS₄ tetrahedron]. S1 and S3 have 1 Ge at 2.21 to 2.24 Å and 5 Ba at 3.22 to 3.46 Å. S2 has 6 Ba at 3.12 to 3.50 Å. S4 has 1 Ge at 2.21 Å and 5 Ba at 3.06 to 3.92 Å.", "Formation energy: −1.615 eV per atom, from bcc Ba (space group Im-3m), Ge (space group Fd-3m) and orthorhombic S₈ (space group Fddd).", "Magnetism: no moments survive from a start with parallel spins.", "Band gap (PBE): 2.07 eV, indirect, from Γ to a point near k = (0, 0, 0.43). The least direct gap is 2.16 eV, at a point near k = (0, 0, 0.33). Here k is in the reciprocal axes of the conventional cell."]}, "run_times": {"this_calculation": ["The learned potential PET-MAD, first guess at the structure, which DFT may not use (36 atoms): 13 s on 4 vCPUs (AMD EPYC).", "VASP, PBE single point, 2 runs (36 atoms): 4.6 min (8 k-points, spin-polarised, light settings) and 4.8 min (24 k-points) on 32 vCPUs.", "The learned potential PET-OMat, finite-difference Hessian to precondition DFT's relaxation (36 atoms): 16 s on 4 vCPUs (AMD EPYC).", "VASP, PBE relaxation (36 atoms, 8 k-points, 3 steps): 8.8 min on 32 vCPUs (AMD EPYC).", "VASP, PBE single point with band energies (36 atoms, 12 k-points, bands at 76 k-points): 15 min on 32 vCPUs (AMD EPYC).", "Together these used 18 vCPU-hours."]}}